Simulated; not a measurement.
{"formula": "WMoSe4", "space_group": "P-6m2", "property": "point defect", "of": {"defect": "Se vacancy", "site": ["Se", "2g", 0, 0, 0.3736]}, "method": {"name": "HSE06 supercell at one k-point, with the atoms held where r²SCAN+rVV10 left them after a search in PBEsol, and corrected for its size", "program": "VASP 6.6.1, with our DFT code for the band gap and the permittivities, and pydefect 0.10.1 for the correction", "known_error": "Seven anion vacancies' levels were 0.5 eV from measured ones on average."}, "caution": "Some of these results are doubtful; see the notes after them.", "values": {"host_band_gap_eV": 1.42, "stable_charges": [0, -1], "transition_levels": [{"charges": "0/-1", "above_valence_band_eV": 0.86, "below_conduction_band_eV": 0.56}]}, "structure": {"cell": {"a": 3.302, "c": 13.122}, "sites": [["W", "1a", 0, 0, 0], ["Mo", "1d", "1/3", "2/3", 0.5], ["Se", "2g", 0, 0, 0.3736], ["Se", "2h", "1/3", "2/3", 0.1269]], "relaxed_in": "r²SCAN+rVV10", "starting_structure": "a calculated one from the Alexandria database"}, "ground_state": {"method": "r²SCAN+rVV10", "program": "our DFT code", "energy_above_hull_meV_per_atom": 1, "magnetic_order": "none"}, "notes_on_the_results": {"notes": ["Charges from +2 to −2 were calculated, in a supercell of 54 atoms whose images lie 9.9 Å apart. There, at one mean-value k-point, away from Γ, VASP relaxed ten defect structures with PBEsol, and then, with r²SCAN+rVV10, the best at each charge that the defect held. A relaxation stops, often at its first step in the second functional, once it is predicted to gain under 4 meV more in the first or 8 meV in the second, and that gain is counted. One that runs out of steps may have up to 50 meV left. The size correction (after Kumagai and Oba) uses a static permittivity of 6.6 to 15.5 by axis. Of two sites it is on the one that is lowest at a charge of +2, by 0.18 eV in PBEsol. Its other charges were started only there, and on another site its levels may differ.", "VASP then ran HSE06 on three of the defect's structures and on the perfect cell, with the atoms held. Those are the states that were stable in r²SCAN or might become so, and the hybrid hasn't tested any other charge. The valence-band top is the perfect cell's highest level, moved by r²SCAN's step from its k-point to the true top, and the gap of 1.4 eV is HSE06's by our DFT code. These values leave out spin–orbit coupling, which narrows the ground state's gap by 0.06 eV.", "As the Fermi level rises through the gap, the defect's charge goes from 0 to −1. (0/−1) lies 0.86 eV above the valence-band top and 0.56 eV below the conduction-band bottom. No positive state was found to be stable in the gap.", "Counting from the valence-band top, the study from r²SCAN+rVV10's energies, in the same gap, has (0/−1) at 0.93 eV.", "At a charge of 0, its 3 nearest Mo (at first 2.53 Å away) move about 0.05 Å inwards. At a charge of −1, with one unpaired electron and 84% of the atoms' spin on three Mo, its 3 nearest Mo (at first 2.53 Å away) move by under 0.05 Å on average.", "The remaining notes are on the crystal's structure and ground state.", "At its size, the gap in r²SCAN+rVV10 is typically 20 to 40% too narrow, by our tests, and can be under half the real one."]}, "run_times": {"this_property": ["Our DFT code, r²SCAN single point, 2 runs (6 atoms): 7 s (98 k-points) and 10 s (363 k-points) on 4 vCPUs (AMD EPYC).", "Our DFT code, r²SCAN single point with band energies, 3 runs (6 atoms): from 7 s (98 k-points, bands at 70 k-points) to 16 s (98 k-points, bands at 18 k-points) on 4 vCPUs, summing to 30 s.", "Our DFT code, HSE06 single point with band energies (6 atoms, 128 k-points, bands at 2 k-points): 35 s on 16 vCPUs (AMD EPYC).", "Our DFT code, r²SCAN DFPT Γ-point phonons, permittivity and Born charges with their ground state (6 atoms, 300 k-points, further k-points of its own for the field's response): 34 s on 16 vCPUs (AMD EPYC).", "pydefect, finite-size charge corrections, 12 runs: 2 to 3 s each on 4 vCPUs (AMD EPYC), summing to 33 s.", "Its runs, timed or not, include those on the perfect crystal, and the semilocal search for the defect's structures."]}}